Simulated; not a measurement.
{"formula": "Sr3AgSn3", "space_group": "C2/m", "property": "electric field gradients and quadrupole couplings", "method": {"name": "r²SCAN", "program": "dft", "known_error": "In our tests on 74 crystals, 83 quadrupole couplings of various elements lay typically 10% from the measured ones, and within 25% four times in five, though small ones can be far off."}, "notes": ["The gradients are for atoms at rest. Vzz is the tensor's principal value of largest size. A coupling is the size of eQVzz/h, for the isotope's tabulated quadrupole moment Q (Stone, IAEA, INDC(NDS)-0833, 2021). A site's number counts its element's sites in the structure's order.", "Spin–orbit coupling is left out, which can move the gradients at and beside Sn. In our tests it moved some heavy elements' by next to nothing, and Bi's in Bi₂Se₃ by over half."], "caution": "Some of these results are doubtful; see the notes after them.", "structure": {"cell": {"a": 11.876, "b": 4.959, "c": 16.079, "beta": 110.45}, "sites": [["Sr", "4i", 0.047, 0, 0.3865], ["Sr", "4i", 0.0977, 0, 0.9201], ["Sr", "4i", 0.2453, 0, 0.2305], ["Ag", "4i", 0.249, 0, 0.6073], ["Sn", "4i", 0.3697, 0, 0.4564], ["Sn", "4i", 0.3877, 0, 0.9239], ["Sn", "4i", 0.4611, 0, 0.7663]], "relaxed_in": "r²SCAN", "starting_structure": "a calculated one from the Alexandria database"}, "values": {"sites": {"Sr1": {"Vzz_1e21_V_per_m2": 2.67, "asymmetry": 0.26, "Vzz_axis": "towards a neighbouring Sn", "isotope": "87Sr", "quadrupole_coupling_size_MHz": 19.7, "highest_NQR_line_MHz": 3.26}, "Sr2": {"Vzz_1e21_V_per_m2": -1.3, "asymmetry": 0.11, "Vzz_axis": "at 89° to its shortest bond (to Sn)", "isotope": "87Sr", "quadrupole_coupling_size_MHz": 9.59, "highest_NQR_line_MHz": 1.6}, "Sr3": {"Vzz_1e21_V_per_m2": 1.91, "asymmetry": 0.72, "Vzz_axis": "along b", "isotope": "87Sr", "quadrupole_coupling_size_MHz": 14.1, "highest_NQR_line_MHz": 2.25}, "Ag": {"Vzz_1e21_V_per_m2": 7.1, "asymmetry": 0.32}, "Sn1": {"Vzz_1e21_V_per_m2": 12.4, "asymmetry": 0.09}, "Sn2": {"Vzz_1e21_V_per_m2": -13.7, "asymmetry": 0.97}, "Sn3": {"Vzz_1e21_V_per_m2": 17.8, "asymmetry": 0.34}}}, "ground_state": {"method": "r²SCAN", "program": "dft", "energy_above_hull_meV_per_atom": 3, "magnetic_order": "none"}, "notes_on_the_results": {"notes": ["At Ag, Sn1, Sn2 and Sn3, a coarser mesh of k-points may change the gradient by up to a quarter, or by 0.04 × 10²¹ V/m² where it is small.", "Where the asymmetry is near 1, Vzz's sign and axis say little."]}, "run_times": {"this_property": ["r²SCAN single point with electric field gradients, 2 runs (14 atoms): 26 s (225 k-points) and 39 s (432 k-points) on 16 vCPUs."]}}